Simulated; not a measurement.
{"formula": "Rb3CaHg2F9", "space_group": "P-3m1", "property": "effective masses", "method": {"name": "r²SCAN without spin–orbit coupling or phonons, as the bare bands' conductivity masses, averaged over each edge's carriers at 300 K", "program": "The DFT code and BoltzTraP2 26.3.1", "known_error": "In our tests against HSE06 with spin–orbit coupling, r²SCAN's mean masses were 8% off for the electrons of 12 semiconductors and 13% off for the holes of nine, which were mostly too light."}, "notes": ["A carrier's mass is the harmonic mean over directions.", "The distance to the next band is the least at one k-point, among the states within 0.1 eV of the edge.", "Spin–orbit coupling on its heavy atoms can change the masses markedly.", "The remaining notes are on the crystal's structure and ground state.", "The gap of a halide in r²SCAN is typically 25 to 35% too narrow, by our tests.", "With spin–orbit coupling a gap in r²SCAN is usually too narrow, so it needn't be nearer the real one than the gap without."], "values": {"electron_mass_mₑ": 0.56, "electron_masses_by_direction_mₑ": {"in the ab plane": 0.5, "along c": 0.74}, "electron_density_of_states_mass_mₑ": 0.55, "effective_density_of_conduction_states_at_300_K_per_cm3": 1e+19, "conduction_bottom_at": "Γ", "distance_to_the_next_conduction_band_eV": 2.41, "hole_mass_mₑ": 2.7, "hole_masses_by_direction_mₑ": {"in the ab plane": 2.5, "along c": 3.1}, "hole_density_of_states_mass_mₑ": 12, "effective_density_of_valence_states_at_300_K_per_cm3": 9.9e+20, "valence_top_at": "L", "distance_to_the_next_valence_band_eV": 0.0}, "structure": {"cell": {"a": 6.377, "c": 7.811}, "sites": [["Rb", "1a", 0, 0, 0], ["Rb", "2d", "1/3", "2/3", 0.3217], ["Ca", "1b", 0, 0, 0.5], ["Hg", "2d", "1/3", "2/3", 0.8271], ["F", "3e", 0.5, 0, 0], ["F", "6i", 0.163, 0.837, 0.6644]], "relaxed_in": "r²SCAN", "starting_structure": "a calculated one from the Alexandria database"}, "ground_state": {"method": "r²SCAN", "program": "dft", "energy_above_hull_meV_per_atom": 8, "magnetic_order": "none"}, "notes_on_the_results": {"notes": ["The valence band comes within 0.02 eV of its top at Γ too."]}, "run_times": {"this_property": ["r²SCAN single point with band energies, 2 runs (15 atoms, 36 k-points): 17 s (bands at 17 k-points) and 23 s (bands at 31 k-points) on 4 vCPUs (Intel Xeon).", "r²SCAN single point with band energies, 4 runs (15 atoms, 36 k-points): from 13 s (bands at 320 k-points) to 41 s (bands at 250 k-points) on 16 vCPUs (Intel Xeon), summing to 1.7 min.", "BoltzTraP2, band interpolation and Boltzmann transport (15 atoms, 3 bands, 469 irreducible k-points): 14 s on 4 vCPUs (Intel Xeon).", "Together these used 31 vCPU-minutes."]}}